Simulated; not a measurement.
{"formula": "Li3CuNp2S6", "space_group": "C2/m", "property": "relaxed structure and formation energy", "method": {"name": "r²SCAN", "program": "dft", "known_error": "On compounds of Pa to Cm in our tests, with or without rVV10, it missed over 50 measured formation enthalpies by 0.07 to 0.08 eV per atom and 147 volumes by 2.2% on average."}, "notes": ["A learned potential took the relaxation's first steps, and DFT finished it. No distortion of lower symmetry was looked for, except any that an order of spins or orbitals brings, so the crystal may be unstable against one.", "The values with spin–orbit coupling rest on a further run, with no atom moved and the spins started along c. All the others leave it out. With Pa to Cm we haven't tested the coupling's effect on the formation energy against measurement, and it can differ much between functionals and between programs.", "The hull is built from a list of measured and predicted phases of these elements, in the same method. Most of those were relaxed by a learned potential and then loosely by DFT, which in a few left the potential's cell as it was.", "In our tests the cohesive energies of 22 transition metals missed by 0.4 eV per atom on average, and a compound carries its elements' errors in proportion.", "In our tests the cohesive energies of Th to Cm missed by up to 1 eV per atom.", "A label such as Li1 counts that element's sites, in the structure's order.", "The formation energy is relative to bcc Li, fcc Cu, α-Np and orthorhombic S₈.", "Our list of phases has no other structure of this formula, so none was compared.", "A partly filled 5f shell has several states in r²SCAN, and a calculation can end in one that is up to 0.1 eV per atom above the lowest, with another gap and another ranking of the magnetic orders.", "The moments on neptunium are the spins alone, without the orbital moment, which opposes the spin and is usually as large or larger. The real moments on neptunium, and their order, may be quite different, or they may vanish.", "Neptunium has no stable isotope, so this crystal is radioactive.", "r²SCAN can choose the wrong magnetic order, or give one to a crystal that really has none."], "values": {"formation_energy_eV_per_atom": -1.503, "energy_above_hull_meV_per_atom": 60, "cohesive_energy_eV_per_atom": 4.43, "band_gap_eV": 0.6, "gap_is_direct": false, "least_direct_gap_eV": 0.69, "density_g_per_cm3": 5.35, "volume_Å3_per_atom": 19.44, "magnetic_order": "antiferromagnetic", "kind_of_order_is_decided_in_this_method": true, "net_moment_μB_per_formula_unit": 0.0, "formation_energy_with_spin_orbit_eV_per_atom": -1.499, "band_gap_with_spin_orbit_eV": 0.54, "dimensions_of_bonding": 3, "is_polar": false, "nearest_neighbours_Å": {"Li–S": 2.65, "Cu–S": 2.66, "Np–S": 2.69}, "neighbours": {"Li1": "6 S (4 at 2.69 and 2 at 2.70 Å) [LiS₆ octahedron]", "Li2": "6 S (2 at 2.65, 2 at 2.69 and 2 at 2.75 Å) [LiS₆ octahedron]", "Cu": "6 S (4 at 2.66 and 2 at 2.68 Å) [CuS₆ octahedron]", "Np": "6 S at 2.69 Å [NpS₆ octahedron]", "S1": "3 Li (2 at 2.65 and 1 at 2.70 Å), 1 Cu at 2.68 Å and 2 Np at 2.69 Å", "S2": "1 Cu at 2.66 Å, 3 Li (2 at 2.69 and 1 at 2.75 Å) and 2 Np at 2.69 Å"}, "shortest_distances_of_other_pairs_Å": {"Li–Li": 3.73, "Li–Cu": 3.76, "Li–Np": 3.79, "Cu–Np": 3.81, "Np–Np": 3.82}, "lowest_mixture_of_other_formulas": [{"formula": "Cu2Np3S7", "space_group": "P6_3", "share_of_atoms": 0.5, "formation_energy_eV_per_atom": -1.512, "structure_is_by_analogy": true}, {"formula": "Li2S", "space_group": "Fm-3m", "share_of_atoms": 0.25, "formation_energy_eV_per_atom": -1.511, "structure_is_from": "the Materials Project"}, {"formula": "Li2NpS3", "space_group": "Cmmm", "share_of_atoms": 0.25, "formation_energy_eV_per_atom": -1.715, "structure_is_from": "our own calculations"}], "energy_above_that_mixture_meV_per_atom": 60}, "structure": {"cell": {"a": 6.622, "b": 11.435, "c": 6.542, "beta": 109.67}, "sites": [["Li", "2a", 0, 0, 0], ["Li", "4g", 0, 0.3371, 0], ["Cu", "2d", 0, 0.5, 0.5], ["Np", "4h", 0, 0.1669, 0.5], ["S", "4i", 0.2514, 0, 0.7499], ["S", "8j", 0.2476, 0.3352, 0.7478]], "relaxed_in": "r²SCAN", "before_relaxation": {"source": "a calculated one from the Alexandria database", "space_group": "C2/m", "cell": {"a": 6.554, "b": 11.339, "c": 6.518, "beta": 109.49}, "sites": [["Li", "2a", 0, 0, 0], ["Li", "4g", 0, 0.3365, 0], ["Cu", "2d", 0, 0.5, 0.5], ["Np", "4h", 0, 0.167, 0.5], ["S", "4i", 0.2521, 0, 0.7475], ["S", "8j", 0.2474, 0.3351, 0.7477]]}}, "notes_on_the_results": {"notes": ["Through its 6 S, each Li shares edges with 6 Li, 2 Cu and 4 Np, and corners with 2 Cu and 4 Np. Through its 6 S, Cu shares edges with 6 Li and 6 Np, and corners with 6 Li. Through its 6 S, Np shares edges with 6 Li, 3 Cu and 3 Np, and corners with 6 Li.", "Its gap is called direct or indirect in the zone of the magnetic cell, which is twice as large as the crystal's primitive cell and folds its bands. r²SCAN puts the filled 5f levels of neptunium too high and the empty ones too low, so the real gap may be much wider than r²SCAN's.", "Spin–orbit coupling changes the gap by at most a third, and on average narrows the direct gaps by under a third of the least one, so the bands are taken not to be inverted by it."]}, "run_times": {"relaxation_and_ground_state": ["The learned potential PET-OMat, first guess at the structure, which DFT may not use (12 atoms): 7 s on 4 vCPUs (AMD EPYC).", "r²SCAN single point (12 atoms, 36 k-points, spin-polarised): 77 s on 4 vCPUs (Intel Xeon).", "r²SCAN single point, 21 runs (spin-polarised): from 11 s (12 atoms, 160 k-points, light settings) to 16 min (24 atoms, 90 k-points, light settings) on 16 vCPUs, summing to 45 min.", "r²SCAN relaxation, 4 runs (spin-polarised): from 63 s (12 atoms, 100 k-points, 7 steps) to 11 min (24 atoms, 96 k-points, 9 steps) on 16 vCPUs, summing to 18 min.", "r²SCAN single point with band energies, 3 runs (24 atoms, spin-polarised): from 3.8 min (96 k-points, bands at 24 k-points) to 4.3 min (32 k-points, bands at 12 k-points) on 16 vCPUs, summing to 12 min.", "r²SCAN+SOC single point with band energies, 2 runs (24 atoms, 32 k-points): 30 min (bands at 12 k-points) and 91 min (with a search for the band edges over many further k-points) on 16 vCPUs (Intel Xeon).", "Together these used 52 vCPU-hours."]}}